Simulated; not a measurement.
{"formula": "CrTi2O5", "space_group": "P-1", "property": "surface energy and band edges", "of": {"face": "(0 0 1)", "terminations": ["O, with Ti at 0.48 Å, O at 0.62 Å, Ti at 0.78 Å, O at 1.25 Å and O at 1.99 Å beneath it as cut", "O, with Cr at 0.43 Å beneath it as cut"]}, "method": {"name": "r²SCAN+U (U = 1 eV on Cr and 1.4 eV on Ti) on a slab", "program": "dft"}, "notes": ["The cut breaks 11.6 Ti–O (1.98 to 2.16 Å) and 7.8 Cr–O (1.98 to 2.03 Å) bonds per nm², for the two new faces together.", "The slab's two sides differ, so its energy and stress are their means, and any pair of numbers is in the order of the terminations.", "The slab is bare and stoichiometric. A learned potential (PET-OMat) chose its cut and starting positions, from which r²SCAN+U relaxed it, with its middle held.", "The remaining notes are on the crystal's structure and ground state.", "In our tests on oxides, the gap in r²SCAN with a U missed measured ones by 0.5 eV on average, and was about as often too wide as too narrow.", "r²SCAN+U can choose the wrong magnetic order, or give one to a crystal that really has none.", "With a U, an order of the d orbitals can distort a crystal far more than it really does."], "caution": "Some of these results are doubtful; see the notes after them.", "structure": {"cell": {"a": 5.026, "b": 5.705, "c": 7.045, "alpha": 70.32, "beta": 89.63, "gamma": 64.13}, "sites": [["Cr", "1a", 0, 0, 0], ["Cr", "1b", 0, 0, 0.5], ["Ti", "2i", 0.3601, 0.2705, 0.2731], ["Ti", "2i", 0.3756, 0.2655, 0.7733], ["O", "2i", 0.0485, 0.6177, 0.1535], ["O", "2i", 0.1922, 0.0079, 0.2482], ["O", "2i", 0.2549, 0.1689, 0.5428], ["O", "2i", 0.3468, 0.6325, 0.656], ["O", "2i", 0.4128, 0.8531, 0.9346]], "relaxed_in": "r²SCAN+U (U = 1 eV on Cr and 1.4 eV on Ti)", "starting_structure": "a calculated one from the Materials Project", "slab": {"atoms": 96, "thickness_A": 19.6, "surface_cell": {"a": 5.71, "b": 9.14, "gamma": 98.3}}}, "values": {"mean_surface_energy_J_per_m2": null, "ionisation_energy_eV": null, "electron_affinity_eV": null}, "ground_state": {"method": "r²SCAN+U", "program": "dft", "energy_above_hull_meV_per_atom": 0, "magnetic_order": "antiferromagnetic", "kind_of_order_is_decided_in_this_method": false}, "notes_on_the_results": {"notes": ["The slab, or the cell that it's set against, may not have kept the crystal's state of spins and orbitals, since the slab has under a quarter of that cell's gap. So its figures are unreliable, and none is given as a value.", "In the slab's middle, the orbitals that have a U started from the crystal's own filling. Near its faces they went on from a thinner slab's, which had started from that too. The free atoms were slightly shaken. Some or all of the outer Cr and Ti ions ended in another filling than the crystal's. The outer ions' other fillings weren't searched, and one may lie lower.", "The remaining notes are on the crystal's structure and ground state.", "The crystal's relaxation began in space group C2/c with 16 atoms in the primitive cell, and didn't keep that symmetry.", "Against the structure on which the magnetic orders were first compared, the lowest one's relaxation strains the crystal by up to 1.0% and shifts atoms by up to 0.09 Å."], "on_the_method": {"known_error": "None applies, since it gives no value."}}, "run_times": {"this_property": ["The learned potential PET-OMat, first guess at the structure, which DFT may not use (32 atoms): 18 s on 4 vCPUs (AMD EPYC).", "The learned potential PET-OMat, screening and relaxations of candidate slabs, 4 runs: from 2.0 min (at most 96 atoms, 1 face) to 8.3 min (at most 200 atoms, 8 faces) on 16 vCPUs, summing to 18 min.", "r²SCAN+U single point, 11 runs (spin-polarised): from 48 s (96 atoms, 4 k-points, cell with vacuum) to 48 min (160 atoms, 16 k-points, cell with vacuum) on 16 vCPUs (AMD EPYC), summing to 2.3 h.", "r²SCAN+U single point, 3 runs (32 atoms, spin-polarised): from 39 s (120 k-points) to 59 s (128 k-points) on 16 vCPUs (AMD EPYC), summing to 2.5 min.", "r²SCAN+U relaxation in a fixed cell, 9 runs (spin-polarised): from 3.5 min (32 atoms, 128 k-points, 8 steps) to 42 min (96 atoms, 28 k-points, cell with vacuum, 17 steps) on 16 vCPUs (AMD EPYC), summing to 2.0 h.", "r²SCAN+U single point with band energies (160 atoms, 16 k-points, bands at 20 k-points, spin-polarised, cell with vacuum): 16 min on 16 vCPUs (AMD EPYC).", "HSE06 single point with band energies (32 atoms, 24 k-points, bands at 5 k-points, spin-polarised): 2.8 min on 16 vCPUs (AMD EPYC).", "r²SCAN+U single point with band energies, 2 runs (32 atoms, bands at 1 k-point, spin-polarised): 16 s (24 k-points) and 20 s (60 k-points) on 16 vCPUs (AMD EPYC).", "HSE06 single point (96 atoms, 4 k-points, spin-polarised, cell with vacuum): 2.1 h on 32 vCPUs (AMD EPYC).", "HSE06 single point, unfinished (64 atoms, 12 k-points, spin-polarised, cell with vacuum): 20 h on 16 vCPUs (AMD EPYC).", "r²SCAN+U relaxation in a fixed cell (32 atoms, 120 k-points, spin-polarised, 7 steps): 3.2 min on 16 vCPUs (AMD EPYC).", "Together these used 467 vCPU-hours.", "These runs were for 3 cuts of its faces together."]}}